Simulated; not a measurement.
{"formula": "Ba2YTaO6", "space_group": "I4/m", "property": "point defect", "of": {"defect": "Ba vacancy"}, "method": {"name": "HSE06 supercell at one k-point, with the atoms held where r²SCAN left them after a search in PBEsol, and corrected for its size", "program": "VASP 6.6.1, with our DFT code for the band gap and the permittivities, and pydefect 0.10.1 for the correction", "known_error": "This sort of defect wasn't checked systematically, but donors' levels deeper than 0.1 eV were 0.3 eV from measured ones on average, and anion vacancies' 0.5 eV; it binds localised holes less deeply than our study in r²SCAN, by up to 2 eV in the widest gaps."}, "notes": ["Charges from +2 to −2 were calculated, in a supercell of 60 atoms whose images lie 10.3 Å apart. There, at one mean-value k-point, away from Γ, VASP relaxed 33 defect structures with PBEsol, and then, with r²SCAN, the best at each charge that the defect held. A relaxation stops, often at its first step in the second functional, once it is predicted to gain under 4 meV more in the first or 8 meV in the second, and that gain is counted. One that runs out of steps may have up to 50 meV left. The size correction (after Kumagai and Oba) uses a static permittivity of 34 to 36 by axis.", "At a charge of 0 or above, the vacancy's holes can bond the anions around it in many ways. So further starting structures brought those anions together, or moved one towards the empty site. The most promising new structures, if any, were also relaxed in r²SCAN, and count where it finds them clearly lower. A still lower one isn't ruled out.", "In such a compound of Ta, HSE06's gap may be too wide as well as too narrow, and the levels' depths err with it.", "The remaining notes are on the crystal's structure and ground state.", "In a wide-gap oxide of Ti, V, Nb, Ta, Mo or W, the gap in r²SCAN is typically 0 to 15% below the measured edge of absorption, by our tests."], "caution": "Some of these results are doubtful; see the notes after them.", "values": {"host_band_gap_eV": 5.06, "stable_charges": null, "transition_levels": [{"charges": "+2/0", "above_valence_band_eV": null, "below_conduction_band_eV": null}, {"charges": "0/-2", "above_valence_band_eV": 0.71, "below_conduction_band_eV": 4.35}]}, "structure": {"cell": {"a": 5.965, "c": 8.48}, "sites": [["Ba", "4d", 0, 0.5, 0.25], ["Y", "2a", 0, 0, 0], ["Ta", "2b", 0, 0, 0.5], ["O", "4e", 0, 0, 0.2645], ["O", "8h", 0.2394, 0.29, 0]], "relaxed_in": "r²SCAN", "starting_structure": "a calculated one from the Materials Project"}, "ground_state": {"method": "r²SCAN", "program": "our DFT code", "energy_above_hull_meV_per_atom": 0, "magnetic_order": "none"}, "notes_on_the_results": {"notes": ["VASP then ran HSE06 on four of the defect's structures and on the perfect cell, with the atoms held. Those are the states that were stable in r²SCAN or might become so, and the hybrid hasn't tested any other charge. The valence-band top is the perfect cell's highest level, moved by r²SCAN's step from its k-point to the true top, and the gap of 5.1 eV is HSE06's by our DFT code. These values leave out spin–orbit coupling, which narrows the ground state's gap by 0.07 eV.", "As the Fermi level rises through the gap, the defect's charge seems to go from +2 to 0, then −2. (+2/0) isn't settled: at a charge of +1, its electron might trap itself in so polar a crystal, and no distortion that would trap it was calculated. Whatever that state's energy, the charges +2 and 0 cross 0.55 eV above the valence-band top and 4.51 eV below the conduction-band bottom. The charge of 0 may not be stable at all, since the state at a charge of +1 may lie lower. (0/−2) lies 0.71 eV above the valence-band top and 4.35 eV below the conduction-band bottom. It takes more than one electron at once, but there the charge −1 lies 0.06 eV higher, so near that a negative U isn't shown.", "Counting from the valence-band top, the study from r²SCAN's energies, in the same gap, has (+2/−1) unsettled at 0.43 eV; (−1/−2) at 0.91 eV. That study's energy at a charge of −1 isn't plain r²SCAN's, whose self-interaction tends to spread a carrier. The trapped hole's energy is taken from its orbital, as calculated in the same structure without that carrier.", "At a charge of −2, its 12 nearest O (at first 2.85 to 3.15 Å away) move about 0.15 Å outwards. At a charge of 0, its 12 nearest O (at first 2.85 to 3.15 Å away) move by up to 0.3 Å outwards and 0.5 Å inwards, and two O have formed a bond of 1.51 Å. At a charge of +2, its 12 nearest O (at first 2.85 to 3.15 Å away) move by up to 0.4 Å outwards and 0.6 Å inwards, and 4 atoms have between them formed 2 O–O bonds of 1.51 Å.", "At a charge of 0, HSE06 leaves a force of 0.8 eV/Å, net of any in the perfect cell, on an atom, so that state might gain up to some tenths of an eV by relaxing. With self-interaction taken out, the study in r²SCAN traps a hole 0.91 eV from the valence-band top, at a charge of −1. Methods can differ by half an eV or more on such a carrier, even on one structure.", "The study in r²SCAN has these doubts, which the hybrid hasn't tested. With the Fermi level at the valence-band top, Y on Ba's site and a distant vacancy of Y together cost 2.7 eV less, so there this vacancy may turn into such a pair."]}, "run_times": {"this_property": ["Our DFT code, HSE06 single point with band energies (10 atoms, 4×4×4 k-mesh, bands at 2 k-points): 33 s on 16 vCPUs (Intel Xeon).", "Our DFT code, r²SCAN single point with band energies (10 atoms, 5×5×5 k-mesh, bands at 4 k-points): 14 s on 4 vCPUs (Intel Xeon).", "Our DFT code, r²SCAN DFPT Γ-point phonons, permittivity and Born charges with their ground state (10 atoms, 4×4×4 k-mesh, further k-points of its own for the field's response): 20 s on 16 vCPUs (AMD EPYC).", "pydefect, finite-size charge corrections, 34 runs: 2 to 4 s each on 4 vCPUs, summing to 86 s.", "Its runs, timed or not, include those on the perfect crystal, and the semilocal search for the defect's structures."]}}